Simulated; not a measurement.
{"formula": "ZrCo2Zn", "space_group": "Fm-3m", "property": "Bader charges", "method": {"name": "r²SCAN, with Bader's analysis of the density", "program": "our DFT code", "known_error": "In our tests on over 100 crystals, our DFT code's and VASP's mean charges of an element differed by 0.01 e in the median, and by about 0.3 e at most, in perchlorates, where our DFT code's match a calculation with all the electrons."}, "notes": ["A Bader charge is not an oxidation state: in a salt it's usually smaller, and in an alloy it also counts how the atoms share the space.", "Our own script averages the atoms' charges, and gives any maximum of the density on a bond between two like atoms of a non-metal or metalloid to those atoms.", "Electrons between the atoms, as in an electride, count as an atom's unless the density has a maximum there.", "The remaining notes are on the crystal's structure and ground state.", "r²SCAN puts the magnetic metals Cr, Fe and Co too low in energy beside many of their compounds, so one that has been made can seem unstable, most of all where that element is among its competing phases.", "r²SCAN can give a metal moments that are too large, or that the real one lacks, and can choose the wrong order."], "caution": "The crystal's structure or ground state is in some doubt; see the notes after the results.", "structure": {"cell": {"a": 6.062}, "sites": [["Zr", "4a", 0, 0, 0], ["Co", "8c", 0.25, 0.25, 0.25], ["Zn", "4b", 0.5, 0.5, 0.5]], "relaxed_in": "r²SCAN", "starting_structure": "a calculated one from the Materials Project"}, "values": {"mean_charges_e": {"Zr": 1.41, "Co": -0.65, "Zn": -0.1}, "mean_basin_volumes_Å3": {"Zr": 13.1, "Co": 14.7, "Zn": 13.2}}, "ground_state": {"method": "r²SCAN", "program": "our DFT code", "energy_above_hull_meV_per_atom": 34, "magnetic_order": "antiferromagnetic"}, "notes_on_the_results": {"notes": ["The remaining notes are on the crystal's structure and ground state.", "In its magnetic order, a distortion strains the crystal by up to 2.2%, which is averaged out in the structure that is given."]}, "run_times": {"this_property": ["Our DFT code, r²SCAN single point with Bader charges (8 atoms, 768 k-points, spin-polarised): 71 s on 4 vCPUs (AMD EPYC)."]}}